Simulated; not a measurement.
{"formula": "BiScO3", "space_group": "R3m", "property": "large polarons", "method": {"name": "r²SCAN, by Fröhlich's model and Feynman's solution of it, from the band masses, the Born charges and the vibrations at Γ", "program": "dft", "known_error": "In our tests on six simple semiconductors and halides, the electrons' coupling lay within 20% of the value that follows from measurements in five (listed by Devreese, arXiv:cond-mat/0004497) and was half of it in CuCl (whose measured phonon we took from memory), and holes, edges of d or f bands and compounds of Pb, Bi or Po weren't tested."}, "notes": ["Spin–orbit coupling is left out. Where an edge is made of the levels of Bi, other than s levels, it can change that carrier's mass severalfold, and the other values change with the mass.", "Masses are in electron masses, at the polar phonons' energy from each band edge, and α is the Fröhlich coupling. The model leaves out short-range forces, which can trap a carrier whatever its α.", "Here k is in the reciprocal vectors of the cell that is given.", "The remaining notes are on the crystal's structure and ground state.", "With spin–orbit coupling a gap in r²SCAN is usually too narrow, so it needn't be nearer the real one than the gap without."], "caution": "Some of these results are doubtful; see the notes after them.", "values": {"electron_frohlich_coupling": 1.47, "electron_polaron_binding_meV": 101, "electron_polaron_mass_m_e": 0.67, "hole_frohlich_coupling": 2.71, "hole_polaron_binding_meV": 189, "hole_polaron_mass_m_e": 3.0, "mean_longitudinal_polar_phonon_meV": 67}, "structure": {"cell": {"a": 5.847, "c": 7.436}, "sites": [["Bi", "3a", 0, 0, 0], ["Sc", "3a", 0, 0, 0.4091], ["O", "9b", 0.1545, 0.8455, 0.198]], "relaxed_in": "r²SCAN", "starting_structure": "a calculated one from the Open Quantum Materials Database"}, "ground_state": {"method": "r²SCAN", "program": "dft", "energy_above_hull_meV_per_atom": 47, "magnetic_order": "none"}, "notes_on_the_results": {"notes": ["ε∞ is 4.79 and ε₀ is 15.3, and 1/ε∞ − 1/ε₀, as a mean over directions, is 0.142. The longitudinal polar modes that screen most lie between 41 and 83 meV.", "Electrons, at the zone-boundary point k = (0.5, 0, 0.5): the conductivity mass is 0.51, and α uses ⟨√m⟩² = 0.51. Summed over the polar modes, α is 1.47, and with a mean phonon of 67 meV the length √(ħ/2mω) is 10.5 Å. The polaron is bound by 101 meV, and its mass is 0.67.", "Holes, at the zone-boundary point k = (0, 0, 1.5): the conductivity mass is 1.7, and α uses ⟨√m⟩² = 1.7. Summed over the polar modes, α is 2.71, and with a mean phonon of 67 meV the length √(ħ/2mω) is 5.7 Å. The polaron is bound by 189 meV, and its mass is 3.0. So heavy a carrier, with so short a length, may really be a small polaron, which this model doesn't describe.", "The remaining notes are on the crystal's structure and ground state.", "Another structure of this formula, one from the Materials Project in space group C2/c, lies 22 meV per atom below the crystal.", "Without spin–orbit coupling, a wide gap in r²SCAN of an oxide of Bi is typically within about 10% of the measured edge of absorption."]}, "run_times": {"this_property": ["r²SCAN DFPT Γ-point phonons, permittivity and Born charges with their ground state (5 atoms, 128 k-points, further k-points of its own for the field's response): 29 s on 4 vCPUs (Intel Xeon).", "r²SCAN single point with band energies, 2 runs (5 atoms, 128 k-points): 8 s (bands at 56 k-points) and 9 s (bands at 98 k-points) on 4 vCPUs (Intel Xeon).", "Together these used 3.1 vCPU-minutes."]}}